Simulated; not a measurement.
{"formula": "MgZn7Se8", "space_group": "F-43m", "property": "lattice thermal conductivity", "of": {"temperature_K": 600}, "method": {"name": "the phonons' Boltzmann equation with three-phonon, four-phonon and isotope scattering, and wave-like tunnelling between branches, on forces from r²SCAN", "program": "The DFT code, phono3py 4.13 and FourPhonon 1.3, with our own scripts for the force constants", "known_error": "In our test of r²SCAN near 300 K on 44 crystals that are bonded in three dimensions, it lay typically 13% above single crystals' measured values and 50% above polycrystals', and one in ten was off by a factor of 2."}, "notes": ["The conductivity is the ordered model's. Scattering by disorder is left out, so the disordered alloy's may be several times lower, above all where it mixes unlike masses.", "The conductivity is a mean over directions, for the perfect lattice as it is at 0 K, whether or not that survives to this temperature.", "The force constants were fitted to the forces in 54 randomly displaced supercells, with Born charges found by perturbation theory with r²SCAN.", "The strongest bonds set the cubic forces' share, which says little of a loosely held atom.", "The carriers' medians are weighted by the heat that each mode carries, and that of the free path needn't be the product of the other two. These medians follow whichever modes still carry the heat, so more scattering can raise them.", "Branches are counted from the lowest at each wavevector.", "The phonons' mesh has 343 wavevectors, and a listed mode's share of the heat is that of all its equivalent wavevectors together. The modes nearest Γ also stand for the longer waves that the mesh misses, so their shares, and those of the lowest frequencies, depend on the mesh. The four-phonon rates are sampled at random, so the lifetime and share of a mode that is scattered mostly that way can be far off.", "Tunnelling between branches is in the conductivity, and is left out of the shares of the heat and of the medians. Tunnelling isn't calculated again for any figure in grains, with one isotope or without four-phonon scattering.", "The grains' walls are taken to scatter every phonon.", "This cell is nearly made up of copies of a smaller one, whose branches it folds together, so tunnelling's share isn't settled. In our test, on structures that a learned potential relaxed and with its forces, practically pure MgO, Si and AlN in cells of 16 to 64 atoms got 11 to 25% less conductivity than in their own cells, and up to 22% of it counted as tunnelling, against under 1%.", "Wavevectors q are in the reciprocal axes of the conventional cell.", "The remaining notes are on the crystal's structure and ground state.", "The gap in r²SCAN is typically 20 to 30% too narrow, by our tests."], "values": {"conductivity_W_per_m_K": 5.8, "isotopically_pure_conductivity_W_per_m_K": 5.9, "conductivity_in_100_nm_grains_W_per_m_K": 3.5, "lattice_thermal_diffusivity_mm2_per_s": 3.3, "isochoric_heat_capacity_MJ_per_m3_K": 1.76, "heat_carriers": {"median_free_path_nm": 61, "median_speed_km_per_s": 2.0, "median_lifetime_ps": 24, "percent_of_heat_capacity_that_carries_half_the_heat": 1.2}, "frequency_below_which_heat_is_carried_cm-1": {"50%": 41, "90%": 89}, "percent_of_heat_by_frequency_cm-1": {"0 to 20": 10, "20 to 40": 38, "40 to 60": 24, "60 to 80": 13, "80 to 100": 8, "100 to 120": 1, "120 to 140": 1, "over 140": 4}, "percent_of_heat_by_branch": {"1": 29, "2": 21, "3": 20, "4": 3, "5": 1, "6": 3, "7 to 48": 24}, "modes_that_carry_the_most_heat": [{"branch": 3, "at": "q = (1/7, 1/7, 1/7)", "equivalent_wavevectors": 8, "frequency_cm-1": 35, "speed_km_per_s": 4.7, "lifetime_ps": 34, "percent_of_heat": 6.6}, {"branch": 3, "at": "q = (2/7, 0, 0)", "equivalent_wavevectors": 6, "frequency_cm-1": 35, "speed_km_per_s": 4.1, "lifetime_ps": 61, "percent_of_heat": 6.2}, {"branch": 2, "at": "q = (1/7, 1/7, 1/7)", "equivalent_wavevectors": 8, "frequency_cm-1": 15, "speed_km_per_s": 2.0, "lifetime_ps": 140, "percent_of_heat": 5.1}, {"branch": 1, "at": "q = (1/7, 1/7, 1/7)", "equivalent_wavevectors": 8, "frequency_cm-1": 15, "speed_km_per_s": 2.0, "lifetime_ps": 140, "percent_of_heat": 5.1}, {"branch": 1, "at": "q = (3/7, 1/7, 1/7)", "equivalent_wavevectors": 24, "frequency_cm-1": 32, "speed_km_per_s": 2.4, "lifetime_ps": 39, "percent_of_heat": 4.1}, {"branch": 3, "at": "q = (2/7, 2/7, 0)", "equivalent_wavevectors": 12, "frequency_cm-1": 52, "speed_km_per_s": 3.9, "lifetime_ps": 23, "percent_of_heat": 3.6}, {"branch": 1, "at": "q = (2/7, 0, 0)", "equivalent_wavevectors": 6, "frequency_cm-1": 22, "speed_km_per_s": 2.5, "lifetime_ps": 84, "percent_of_heat": 3.3}, {"branch": 2, "at": "q = (2/7, 0, 0)", "equivalent_wavevectors": 6, "frequency_cm-1": 22, "speed_km_per_s": 2.5, "lifetime_ps": 84, "percent_of_heat": 3.3}], "heat_capacity_weighted_anharmonic_linewidth_percent_of_frequency": 2.6, "that_linewidth_without_four_phonon_scattering_percent": 1.1, "cubic_forces_at_classical_thermal_displacements_percent_of_harmonic": 29, "four_phonon_percent_of_heat_carrying_phonons_scattering": 25, "tunnelling_percent_of_conductivity": null}, "structure": {"cell": {"a": 11.402}, "sites": [["Mg", "4a", 0, 0, 0], ["Zn", "4b", 0.5, 0.5, 0.5], ["Zn", "24g", 0, 0.25, 0.25], ["Se", "16e", 0.128, 0.128, 0.128], ["Se", "16e", 0.6251, 0.6251, 0.6251]], "relaxed_in": "r²SCAN", "starting_structure": "an ordered model of a disordered alloy, made by putting other elements into a structure from the Materials Project or the Crystallography Open Database and relaxing it with the learned potential PET-OMat"}, "ground_state": {"method": "r²SCAN", "program": "dft", "energy_above_hull_meV_per_atom": 9, "magnetic_order": "none"}, "notes_on_the_results": {"notes": ["The conductivity would be 38% higher without four-phonon scattering, and 1% lower in the relaxation-time approximation.", "Our own correction for the longest sound waves, which phono3py's mesh samples poorly, gives 14% of the conductivity.", "A separate calculation of its harmonic spectrum, by frozen waves, found no imaginary mode at its own wavevectors."]}, "run_times": {"this_property": ["Drawing of randomly displaced supercells: 1 s on 4 vCPUs (AMD EPYC).", "r²SCAN single point, 6 runs (48 atoms, 4 k-points): 22 to 27 s each on 4 vCPUs, summing to 2.5 min.", "r²SCAN single point, 52 runs: from 12 s (64 atoms, 4 k-points) to 57 s (80 atoms, 12 k-points) on 16 vCPUs (AMD EPYC), summing to 20 min.", "r²SCAN DFPT permittivity and Born charges with their ground state (16 atoms, 4×4×4 k-mesh, 4×4×4 k-mesh for the density and further k-points of its own for the field's response): 29 s on 16 vCPUs (AMD EPYC).", "phono3py and FourPhonon, phonon Boltzmann transport with three-phonon scattering and randomly sampled four-phonon processes, after a fit of force constants to given forces (16 atoms, 343 three-phonon q-points): 46 s on 16 vCPUs (Intel Xeon).", "Together these used 5.8 vCPU-hours."]}}